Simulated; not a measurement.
{"formula": "Sr2FeTaO6", "space_group": "Fm-3m", "property": "lattice thermal conductivity", "of": {"temperature_K": 300}, "method": {"name": "harmonic phonons by finite displacements in r²SCAN+U", "program": "Our DFT code for the forces and phonopy 4.13 for the interpolation, with our own scripts for the force constants and sums", "known_error": "In our tests of r²SCAN, 11 of 136 crystals with a measured structure had an imaginary mode, and in 7 crystals whose lowest mode was at 20i to 73i cm⁻¹, VASP's lay within 9 cm⁻¹ of it."}, "notes": ["Its magnetic state has less symmetry than its space group, as has any distortion that comes with it, which can split modes, and where it makes two kinds of one named point, the softer is listed.", "The values leave out spin–orbit coupling.", "The remaining notes are on the crystal's structure and ground state.", "In our tests on oxides, the gap in r²SCAN with a U missed measured ones by 0.5 eV on average, and was about as often too wide as too narrow.", "r²SCAN+U can choose the wrong magnetic order, or give one to a crystal that really has none."], "caution": "Some of these results are doubtful; see the notes after them.", "structure": {"cell": {"a": 7.959}, "sites": [["Sr", "8c", 0.25, 0.25, 0.25], ["Fe", "4a", 0, 0, 0], ["Ta", "4b", 0.5, 0.5, 0.5], ["O", "24e", 0.252, 0, 0]], "relaxed_in": "r²SCAN+U (U = 2.5 eV on Fe)", "starting_structure": "a calculated one from the Materials Project"}, "values": {"conductivity_W_per_m_K": null}, "ground_state": {"method": "r²SCAN+U", "program": "our DFT code", "energy_above_hull_meV_per_atom": 7, "magnetic_order": "antiferromagnetic"}, "notes_on_the_results": {"notes": ["No conductivity was calculated, since the Boltzmann equation needs every phonon to be real.", "There are imaginary modes at 2 of the 4 wavevectors that were calculated. The lowest calculated mode is 121i cm⁻¹ at Γ. It has 100% of its kinetic energy on O. O moves furthest. So the crystal would distort at 0 K, unless zero-point motion prevents it. Heat can make such a structure stable, which harmonic phonons can't show.", "The remaining notes are on the crystal's structure and ground state.", "The crystal lies 7 meV per atom above another structure of this formula, one from the Materials Project in space group P2_1/c."]}, "run_times": {"this_property": ["Our DFT code, r²SCAN+U single point (20 atoms, 64 k-points, spin-polarised): 36 s on 4 vCPUs (Intel Xeon).", "Our DFT code, r²SCAN+U single point, 34 runs (spin-polarised): from 13 s (20 atoms, 64 k-points) to 1.7 min (40 atoms, 32 k-points) on 16 vCPUs, summing to 27 min.", "Our DFT code, PBEsol+U single point, 2 runs (20 atoms, spin-polarised): 11 s (32 k-points) and 33 s (196 k-points) on 4 vCPUs (Intel Xeon).", "Our DFT code, PBEsol+U relaxation (20 atoms, 32 k-points, spin-polarised, 5 steps): 25 s on 4 vCPUs (Intel Xeon).", "Our DFT code, PBEsol+U single point with band energies, 2 runs (20 atoms, 196 k-points, spin-polarised): 7 s (bands at 8 k-points) and 12 s (bands at 46 k-points) on 16 vCPUs (AMD EPYC).", "Our DFT code, PBEsol+U DFPT permittivity and Born charges with their ground state (20 atoms, 64 k-points, further k-points of its own for the field's response, spin-polarised): 69 s on 16 vCPUs (Intel Xeon).", "phonopy, phonon spectrum and thermal properties from given force constants (10 atoms): 6 s on 4 vCPUs (AMD EPYC).", "phonopy, phonon density of states from given force constants (10 atoms): 3 s on 4 vCPUs (AMD EPYC).", "Together these used 7.6 vCPU-hours."]}}